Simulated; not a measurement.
{"formula": "FeIr3", "space_group": "Pm-3m", "property": "dilute substitutional solute", "of": {"solute": "Sn"}, "method": {"name": "r²SCAN supercell, relaxed in a fixed cell and corrected for its strain", "program": "dft", "known_error": "In pure non-magnetic metals, plain r²SCAN missed 22 measured heats of solution by 0.13 eV on average and up to 0.5, 32 changes of volume by 0.6 Å³ and up to 3.8, with transition metals' the worst, and 18 bindings with a vacancy by 0.07 eV and up to 0.2, and all three heats at saturation were 0.3 to 0.7 eV too high; no compound was checked; no magnet was checked in this functional."}, "notes": ["One atom of Sn took the place of one of Ir or Fe in an antiferromagnetic supercell of 64 atoms that repeats every 10.7 Å, and the atoms were relaxed in the fixed cell. Each of three unlike sites was calculated.", "The values leave out spin–orbit coupling.", "The remaining notes are on the crystal's structure and ground state.", "A real form can lie above another if it is made at high pressure or temperature. DFT can also misrank two forms, as r²SCAN puts rutile above anatase, and hcp Co above bcc.", "r²SCAN puts the magnetic metals Cr, Fe and Co too low in energy beside many of their compounds, so one that has been made can seem unstable, most of all where that element is among its competing phases.", "r²SCAN can give a metal moments that are too large, or that the real one lacks, and can choose the wrong order."], "caution": "The crystal's structure or ground state is in some doubt; see the notes after the results.", "structure": {"cell": {"a": 3.806}, "sites": [["Fe", "1a", 0, 0, 0], ["Ir", "3c", 0, 0.5, 0.5]], "relaxed_in": "r²SCAN", "starting_structure": "a calculated one from the Materials Project"}, "values": {"replaces": "Ir", "heat_of_solution_from_its_element_eV": 0.31, "chemical_potential_of_the_replaced_atom_for_that_heat_from_its_element_eV": -0.03, "heat_of_solution_at_saturation_eV": 0.79, "change_of_volume_Å3_per_solute_atom": 5.8}, "ground_state": {"method": "r²SCAN", "program": "dft", "energy_above_hull_meV_per_atom": 31, "magnetic_order": "antiferromagnetic"}, "notes_on_the_results": {"notes": ["Its heat of solution on Ir is 0.31 eV, counted from grey Sn (space group Fd-3m). By these energies the host lies above a mixture of other phases, and so can't grow in equilibrium. The conditions that those would set stand in for its growth, with a chemical potential, counted from the element at 0 K, of −0.03 eV for Ir. The heat would be 0.34 eV on Ir and 0.48 eV on Fe. At saturation the heat on Ir is 0.79 eV, with chemical potentials, counted from the elements at 0 K, of −0.48 eV for Sn and −0.03 eV for Ir, in equilibrium with solid FeIr₇ from Alexandria, solid FeIr (structure by analogy) and solid IrSn from the Materials Project. That heat depends on how stable solid FeIr₇ and solid FeIr really are, for which only a predicted structure was used. The higher the heat at saturation, the less dissolves. The host lies 31 meV per atom above its competing phases of other formulas, and is taken as level with them for the chemical potentials, which is a convention: setting them by the host and some of those phases could move a heat by many times that much. r²SCAN puts grey tin about 0.1 eV too low beside the metal, which raises a heat that is counted from it.", "With the Sn on Ir, relaxing moves the nearest atoms: 8 Ir by 0.05 Å outwards; 4 Fe by 0.09 Å outwards. The Sn stays on the site, and as nearest neighbours has 8 Ir at 2.73 Å and 4 Fe at 2.79 Å. By the cell's stress and the host's bulk modulus, each atom of Sn would swell the crystal by 5.8 Å³, or 42% of a mean atom's volume. For the fixed cell's strain, 0.02 eV has been taken off its energy there. The Sn itself has next to no moment. The cell has a net moment of 0.30 μB.", "On Ir the Sn would change the volume by +5.6 Å³, and has 8 Ir at 2.74 Å and 4 Fe at 2.79 Å. On Fe it would change the volume by +7.3 Å³, and has 12 Ir at 2.75 Å.", "No site between the atoms was calculated. Each cell was relaxed again after the Sn had been pushed 0.3 Å off its place, so that no symmetry could hold it. That gained no more than 0.02 eV. A lower form may still have been missed. Zero-point motion and the entropy of vibrations are left out.", "The remaining notes are on the crystal's structure and ground state.", "Another structure of this formula, one from the Materials Project in space group I4/mmm, lies 16 meV per atom below the crystal.", "In its magnetic order, a distortion strains the crystal by up to 0.6%, which is averaged out in the structure that is given."]}, "run_times": {"this_property": ["Choice of a supercell: 3 s on 16 vCPUs (AMD EPYC).", "r²SCAN single point (8 atoms, 1,536 k-points, spin-polarised): 13 s on 16 vCPUs (Intel Xeon).", "r²SCAN single point, 5 runs (spin-polarised): from 13 s (8 atoms, 1,536 k-points) to 6.0 min (64 atoms, 192 k-points) on 16 vCPUs (AMD EPYC), summing to 11 min.", "r²SCAN relaxation in a fixed cell, 9 runs (64 atoms, 16 k-points, spin-polarised): from 33 s (3 steps) to 3.0 min (5 steps) on 16 vCPUs (AMD EPYC), summing to 14 min.", "Together these used 6.7 vCPU-hours.", "Its runs, timed or not, include those on the perfect crystal, but not any shared ones behind its elements' energies and its competing phases."]}}